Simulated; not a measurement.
{"formula": "Ba4AgIn3", "space_group": "P4/mmm", "property": "magnetic ground state among collinear orders", "method": {"name": "r²SCAN", "program": "dft", "known_error": "On metals with no moment on V to Ni or in an f shell in our tests, it told rightly whether a magnet has a net moment or is an antiferromagnet in 4 of 7, gave moments to 7 of 18 that have no magnetic order, and made weak magnets' moments several times too large. Its competing phases and elements may have used any of our builds. Put on one zero, their energies agreed within 0.13 meV per atom in nine of ten, but about one magnetic run in fifty ended in another state."}, "notes": ["The moments are spins alone, and a site's is that within a sphere whose radius is about 0.4 of its atom's shortest bond.", "A label such as In1 counts that element's sites, in the structure's order."], "caution": "Some of these results are doubtful; see the notes after them.", "structure": {"cell": {"a": 4.207, "c": 17.023}, "sites": [["Ba", "2g", 0, 0, 0.1205], ["Ba", "2g", 0, 0, 0.3738], ["Ag", "1c", 0.5, 0.5, 0], ["In", "1d", 0.5, 0.5, 0.5], ["In", "2h", 0.5, 0.5, 0.2477]], "relaxed_in": "r²SCAN", "starting_structure": "a calculated one from the Alexandria database"}, "values": {"magnetic_order": "antiferromagnetic", "kind_of_order_is_decided_in_this_method": false, "net_moment_μB_per_formula_unit": 0.0, "site_moments_μB": {"In1": [0.23, -0.23], "In2": [0.21, -0.21]}, "list_of_orders": [{"order": "the ground state's order (spins opposed in all of the In1–In1 pairs at 4.21 Å, all of the In1–In2 pairs at 4.28 Å and none of the In2–In2 pairs at 8.44 Å)", "energy_meV_per_magnetic_atom": -5.0}, {"order": "spins opposed in all of the In1–In1 pairs at 4.21 Å, all of the In1–In2 pairs at 4.28 Å and all of the In2–In2 pairs at 8.44 Å", "energy_meV_per_magnetic_atom": -2.7}, {"order": "parallel spins (0.1 μB on In)", "energy_meV_per_magnetic_atom": -0.6}, {"order": "no moments", "energy_meV_per_magnetic_atom": 0}]}, "ground_state": {"method": "r²SCAN", "program": "dft", "energy_above_hull_meV_per_atom": 56}, "notes_on_the_results": {"notes": ["By their coarse meshes of k-points, the list's energies can be several meV off.", "The magnetic order is undecided, since the lowest states are too close to rank with confidence. The values are for one of them. Spins are opposed in all of the In1–In1 pairs at 4.21 Å and in all of the In2–In2 pairs at 4.21 Å. Only some starts reach its moments, and DFT often gives such a metal moments that the real one lacks, so this one's may not be real.", "This is the lowest state found from 13 collinear starts. The list's distances and energies, per In, are from rougher runs with fewer k-points, on the structure relaxed from parallel spins. With the two compared states relaxed and with the full k-points, this state lies 1.2 meV per In below the state without moments."]}}